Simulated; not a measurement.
{"formula": "Na4Sc3UTe8", "space_group": "R-3m", "property": "electric field gradients and quadrupole couplings", "method": {"name": "r²SCAN+rVV10", "program": "dft", "known_error": "In our tests on 74 crystals, none a known magnet or with a U, 83 quadrupole couplings lay typically 10% from the measured ones, but small ones can be far off, and in four salts with nearly degenerate d orbitals Fe's Mössbauer splittings were mostly 1.6 to 3 times too large."}, "notes": ["The gradients are for atoms at rest. Vzz is the tensor's principal value of largest size. A coupling is the size of eQVzz/h, for the isotope's tabulated quadrupole moment Q (Stone, IAEA, INDC(NDS)-0833, 2021). A site's number counts its element's sites in the structure's order.", "Spin–orbit coupling is left out, which can move the gradients at and beside U and Te. In our tests it moved some heavy elements' by next to nothing, and Bi's in Bi₂Se₃ by over half.", "The gradients are those of the magnetic state, whose order, uneven filling of the orbitals or slight distortion can give a site a gradient or an asymmetry that the structure's symmetry forbids. Where it makes a site's atoms differ, the largest is given. An NQR line leaves out the hyperfine field of that order, which would split it.", "The remaining notes are on the crystal's structure and ground state.", "A partly filled 5f shell has several states in r²SCAN, and a calculation can end in one that is up to 0.1 eV per atom above the lowest, with another gap and another ranking of the magnetic orders.", "The ground state's moments on uranium are the spins alone, without the orbital moments that spin–orbit coupling brings. The real moments on uranium, and their order, may be quite different, or they may vanish.", "The ground state's band edges weren't searched for again with spin–orbit coupling, so its gap with that may be too wide. The ground state's two gaps alone don't show whether spin–orbit coupling has inverted the bands.", "With spin–orbit coupling a gap in r²SCAN+rVV10 is usually too narrow, unless the bands are inverted, so it needn't be nearer the real one than the gap without.", "r²SCAN+rVV10 can choose the wrong magnetic order, or give one to a crystal that really has none."], "caution": "The crystal's structure or ground state is in some doubt; see the notes after the results.", "structure": {"cell": {"a": 8.588, "c": 22.236}, "sites": [["Na", "3a", 0, 0, 0], ["Na", "9e", 0.5, 0, 0], ["Sc", "9d", 0.5, 0, 0.5], ["U", "3b", 0, 0, 0.5], ["Te", "6c", 0, 0, 0.2403], ["Te", "18h", 0.1589, 0.8411, 0.09]], "relaxed_in": "r²SCAN+rVV10", "starting_structure": "a calculated one from the Alexandria database"}, "values": {"sites": {"Na1": {"Vzz_1e21_V_per_m2": -0.118, "asymmetry": 0.02, "Vzz_axis": "along c", "isotope": "23Na", "quadrupole_coupling_size_MHz": 0.296, "highest_NQR_line_MHz": 0.148}, "Na2": {"Vzz_1e21_V_per_m2": -0.089, "asymmetry": 0.02, "isotope": "23Na", "quadrupole_coupling_size_MHz": 0.224, "highest_NQR_line_MHz": 0.112}, "Sc": {"Vzz_1e21_V_per_m2": -0.47, "asymmetry": 0.08, "isotope": "45Sc", "quadrupole_coupling_size_MHz": 2.52, "highest_NQR_line_MHz": 0.539}, "U": {"Vzz_1e21_V_per_m2": null}, "Te1": {"Vzz_1e21_V_per_m2": -2.06, "asymmetry": 0.0}, "Te2": {"Vzz_1e21_V_per_m2": -10.0, "asymmetry": 0.18}}}, "ground_state": {"method": "r²SCAN+rVV10", "program": "dft", "energy_above_hull_meV_per_atom": 14, "magnetic_order": "antiferromagnetic", "kind_of_order_is_decided_in_this_method": false}, "notes_on_the_results": {"notes": ["In 10²¹ V/m², Vzz comes out as −1.77 (asymmetry 0.15) at U. That isn't given as a value, since the f shell may be partly filled, and this calculation can't be relied on for which of its orbitals are filled.", "The remaining notes are on the crystal's structure and ground state.", "In r²SCAN+rVV10, a gap as narrow as this crystal's is often half the real one, or less."]}, "run_times": {"this_property": ["r²SCAN+rVV10 single point with electric field gradients (32 atoms, 256 k-points, spin-polarised): 66 min on 16 vCPUs (Intel Xeon)."]}}